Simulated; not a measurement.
{"formula": "W2Co", "space_group": "I4/mcm", "property": "altermagnetism and spin splitting", "method": {"name": "r²SCAN", "program": "dft", "known_error": "Its classing of a given order agreed with a second analysis for all 137 antiferromagnets in our tests, so it is as sure as the calculated order and structure."}, "notes": ["The values leave out spin–orbit coupling.", "The remaining notes are on the crystal's structure and ground state.", "r²SCAN puts the magnetic metals Cr, Fe and Co too low in energy beside many of their compounds, so one that has been made can seem unstable, most of all where that element is among its competing phases."], "caution": "The crystal's structure or ground state is in some doubt; see the notes after the results.", "structure": {"cell": {"a": 5.937, "c": 4.753}, "sites": [["W", "8h", 0.1599, 0.6599, 0], ["Co", "4a", 0, 0, 0.25]], "relaxed_in": "r²SCAN", "starting_structure": "a calculated one from the Open Quantum Materials Database"}, "values": {"is_altermagnet": false, "largest_spin_moment_within_a_sphere_μB": 0.47}, "ground_state": {"method": "r²SCAN", "program": "dft", "energy_above_hull_meV_per_atom": 113, "magnetic_order": "antiferromagnetic", "kind_of_order_is_decided_in_this_method": false}, "notes_on_the_results": {"notes": ["In the calculated order, spins are opposed in all of the Co–Co pairs at 2.38 Å. The real crystal's pattern can be another.", "It isn't an altermagnet, since a translation takes one spin's atoms to the other's, which makes the two spins' bands the same at every k-point. None of the orders that were searched is one.", "The remaining notes are on the crystal's structure and ground state.", "The magnetic order is undecided, since the lowest states are too close to rank with confidence. DFT often gives a metal weak moments that the real one lacks, so this one's may not be real."]}}